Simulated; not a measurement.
{"formula": "Ba2ScTaO6", "space_group": "Fm-3m", "property": "Seebeck coefficient against doping and temperature", "of": {"carriers": "electrons"}, "method": {"name": "Boltzmann equation at a constant relaxation time, on HSE06's bands with spin–orbit coupling, as our own script fitted them to its levels and r²SCAN's", "program": "The DFT code and BoltzTraP2 26.3.1", "known_error": "In our only tests with gaps over 1 eV in r²SCAN, on three oxides and TiCoSb, whose gaps reach 2.2 eV, it fell short of all 14 measured coefficients, typically by a third."}, "notes": ["BoltzTraP2 interpolated the bands from 81 k-points that symmetry leaves distinct, and misses further points near the edges by about 1 meV.", "Each mass is that of one parabolic band with as many electrons and the same conductivity or Seebeck coefficient.", "While one sign of carrier conducts, the coefficient depends on how the relaxation time changes with energy, and not on its length. The second set of values has scattering in proportion to the density of states, which in doped crystals missed measurements by more, nearly always falling short, and sometimes had the wrong sign.", "Doping only moves the Fermi level in the static crystal's bands, which is crude at 10²¹ per cm³. Phonon drag and polarons are left out, and whether the crystal can be so doped or so heated isn't calculated.", "The remaining notes are on the crystal's structure and ground state.", "In a wide-gap oxide of Ti, V, Nb, Ta, Mo or W, the gap in r²SCAN is typically 0 to 15% below the measured edge of absorption, by our tests."], "values": {"net_doping_per_cm3": [1e+18, 1e+19, 1e+20, 1e+21], "seebeck_coefficient_microvolt_per_K": {"300 K": [-528, -332, -161, -63], "600 K": [-646, -449, -260, -114], "900 K": [-715, -517, -323, -153]}, "seebeck_coefficient_with_scattering_by_density_of_states_microvolt_per_K": {"300 K": [-454, -261, -100, -24], "600 K": [-562, -366, -182, -63], "900 K": [-631, -434, -243, -100]}, "conductivity_over_relaxation_time_1e18_per_ohm_m_s": {"300 K": [0.042, 0.42, 4.1, 39], "600 K": [0.04, 0.4, 4.0, 39], "900 K": [0.039, 0.39, 3.9, 38]}, "fermi_level_above_the_conduction_band_bottom_eV": {"300 K": [-0.09, -0.03, 0.05, 0.23], "600 K": [-0.24, -0.12, 0.01, 0.21], "900 K": [-0.42, -0.24, -0.06, 0.18]}, "conductivity_mass_in_electron_masses": {"300 K": [0.67, 0.67, 0.69, 0.72], "600 K": [0.7, 0.7, 0.71, 0.73], "900 K": [0.72, 0.72, 0.72, 0.74]}, "seebeck_mass_in_electron_masses": {"300 K": [1.3, 1.3, 1.5, 2.1], "600 K": [1.6, 1.6, 1.7, 2.1], "900 K": [1.9, 1.9, 1.9, 2.1]}, "highest_power_factor_over_relaxation_time_1e10_W_per_m_K2_s": {"300 K": 15, "600 K": 50, "900 K": 88}, "doping_at_that_power_factor_per_cm3": {"300 K": 1e+21, "600 K": 1e+21, "900 K": 1e+21}, "seebeck_coefficient_at_that_power_factor_microvolt_per_K": {"300 K": -63, "600 K": -114, "900 K": -153}, "with_a_coefficient_of_at_least_100_microvolt_per_K": {"highest_power_factor_over_relaxation_time_1e10_W_per_m_K2_s": {"300 K": 13}, "doping_at_that_power_factor_per_cm3": {"300 K": 3e+20}, "seebeck_coefficient_at_that_power_factor_microvolt_per_K": {"300 K": -102}}, "gap_of_these_bands_eV": 4.61}, "structure": {"cell": {"a": 8.237}, "sites": [["Ba", "8c", 0.25, 0.25, 0.25], ["Sc", "4a", 0, 0, 0], ["Ta", "4b", 0.5, 0.5, 0.5], ["O", "24e", 0.2574, 0, 0]], "relaxed_in": "r²SCAN", "starting_structure": "a calculated one from the Materials Project"}, "ground_state": {"method": "r²SCAN", "program": "dft", "energy_above_hull_meV_per_atom": 0, "magnetic_order": "none"}, "notes_on_the_results": {"notes": ["The bands are r²SCAN's, corrected by a fit to HSE06's own levels at 52 k-points. Near the edges the fit misses a point that is left out of it by about 1 meV, on average.", "The bands have a gap of 4.61 eV, against a gap of 3.56 eV in r²SCAN with spin–orbit coupling.", "Within 0.3 eV of their bottom, the conduction bands have minima at Γ (one valley, shared by 2 bands) and at Γ (one valley, 0.20 eV higher).", "The highest power factor is sought among the dopings of 10¹⁷ to 10²¹ per cm³ that give the coefficient the carriers' own sign, and leave the Fermi level within 0.5 eV of the gap. At 300, 600 and 900 K it is still rising at one of those limits. At 300 K its coefficient is under 100 μV/K in size, so the carriers' own conduction of heat would leave a poor thermoelectric."]}, "run_times": {"this_property": ["r²SCAN+SOC single point with band energies, 4 runs (10 atoms, 4×4×4 k-mesh): from 8 s (bands at 4 k-points) to 17 s (bands at 18 k-points) on 4 vCPUs, summing to 49 s.", "r²SCAN+SOC single point with band energies (10 atoms, 4×4×4 k-mesh, bands at 59 k-points): 17 s on 16 vCPUs (AMD EPYC).", "Gaussian-process model of a hybrid's correction to the bands, 3 runs: 1 to 2 s each on 4 vCPUs, summing to 5 s.", "HSE06+SOC single point with band energies, 2 runs (10 atoms, 3×3×3 k-mesh, light settings): 44 s (bands at 20 k-points) and 63 s (bands at 28 k-points) on 16 vCPUs (AMD EPYC).", "BoltzTraP2, band interpolation and Boltzmann transport (10 atoms, 12 bands, 81 irreducible k-points): 9 s on 4 vCPUs (Intel Xeon).", "BoltzTraP2, band interpolation and search for valleys (10 atoms, 12 bands, 81 irreducible k-points): 3 s on 4 vCPUs (Intel Xeon).", "Together these used 37 vCPU-minutes."]}}